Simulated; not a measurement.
{"formula": "C6H16N2S4W", "space_group": "P-1", "property": "relaxed structure and formation energy", "method": {"name": "r²SCAN+rVV10", "program": "dft", "known_error": "On molecular and organic crystals with hydrogen in our tests, none with a Hubbard U, it put 14 formation energies 0.1 eV per atom below their measured enthalpies, and made volumes 5% too small, on average. Its competing phases and elements may have used any of our builds. Put on one zero, their energies agreed within 0.13 meV per atom in nine of ten, but about one magnetic run in fifty ended in another state."}, "notes": ["The values with spin–orbit coupling rest on a further run, with no atom moved. All the others leave it out.", "The hull is built from a list of measured and predicted phases of these elements, in the same method. Most of those were relaxed by a learned potential and then loosely by DFT, which in a few left the potential's cell as it was.", "In our tests the cohesive energies of 22 transition metals missed by 0.4 eV per atom on average, and a compound carries its elements' errors in proportion.", "The formation energy leaves out zero-point energy, which matters with so much hydrogen, and in our tests those of compounds rich in N–H bonds lay 0.06 to 0.19 eV per atom below their measured enthalpies.", "The cohesive energy is relative to free atoms, and not to free molecules.", "An organic compound can lie far above the hull and still keep, since its bonds change only over high barriers.", "The groups are judged by their atoms' distances, and leave out bonds to metals.", "A label such as N1 counts that element's sites, in the structure's order.", "Our list of phases has no other structure of this formula, so none was compared.", "In a crystal of molecules, the gap in r²SCAN+rVV10 was typically 35 to 45% narrower than by G₀W₀ in our tests."], "structure": {"cell": {"a": 6.966, "b": 9.64, "c": 10.409, "alpha": 109, "beta": 91.93, "gamma": 106.44}, "sites": [["N", "2i", 0.1682, 0.2582, 0.003], ["N", "2i", 0.3055, 0.6813, 0.4477], ["H", "2i", 0.0903, 0.2799, 0.0864], ["H", "2i", 0.1041, 0.1036, 0.2053], ["H", "2i", 0.1273, 0.3087, 0.9375], ["H", "2i", 0.1493, 0.927, 0.1781], ["H", "2i", 0.1711, 0.6757, 0.3975], ["H", "2i", 0.2167, 0.0881, 0.839], ["H", "2i", 0.2248, 0.9047, 0.9449], ["H", "2i", 0.2299, 0.945, 0.5683], ["H", "2i", 0.3196, 0.3136, 0.039], ["H", "2i", 0.2721, 0.6512, 0.5325], ["H", "2i", 0.3234, 0.878, 0.3194], ["H", "2i", 0.3733, 0.0857, 0.0595], ["H", "2i", 0.3607, 0.598, 0.3848], ["H", "2i", 0.3775, 0.9152, 0.6921], ["H", "2i", 0.4024, 0.1699, 0.4754], ["H", "2i", 0.4723, 0.1954, 0.717], ["W", "2i", 0.2481, 0.542, 0.7779], ["C", "2i", 0.0912, 0.9923, 0.1267], ["C", "2i", 0.1328, 0.0893, 0.9258], ["C", "2i", 0.2177, 0.0159, 0.014], ["C", "2i", 0.3839, 0.9505, 0.6021], ["C", "2i", 0.4541, 0.839, 0.4878], ["C", "2i", 0.4739, 0.8858, 0.3617], ["S", "2i", 0.0409, 0.6449, 0.7079], ["S", "2i", 0.1132, 0.2888, 0.6966], ["S", "2i", 0.3058, 0.6291, 1.0022], ["S", "2i", 0.4686, 0.3883, 0.3035]], "relaxed_in": "r²SCAN+rVV10", "before_relaxation": {"source": "a measured one from the Crystallography Open Database", "space_group": "P-1", "cell": {"a": 7.035, "b": 9.678, "c": 10.552, "alpha": 108.67, "beta": 92.67, "gamma": 106.23}, "sites": [["N", "2i", 0.1639, 0.2593, 0.0069], ["N", "2i", 0.3091, 0.6817, 0.4489], ["H", "2i", 0.1017, 0.2679, 0.0792], ["H", "2i", 0.103, 0.0893, 0.1935], ["H", "2i", 0.1141, 0.3001, 0.9539], ["H", "2i", 0.1397, 0.9309, 0.1677], ["H", "2i", 0.1898, 0.6807, 0.4158], ["H", "2i", 0.2059, 0.0848, 0.8518], ["H", "2i", 0.2259, 0.9198, 0.9586], ["H", "2i", 0.2513, 0.9467, 0.5713], ["H", "2i", 0.2943, 0.3085, 0.0331], ["H", "2i", 0.2983, 0.6537, 0.5214], ["H", "2i", 0.3418, 0.8801, 0.324], ["H", "2i", 0.3503, 0.0826, 0.0599], ["H", "2i", 0.3532, 0.6165, 0.3863], ["H", "2i", 0.3842, 0.9198, 0.6793], ["H", "2i", 0.4152, 0.1616, 0.4785], ["H", "2i", 0.4764, 0.1839, 0.7035], ["W", "2i", 0.2474, 0.5409, 0.7771], ["C", "2i", 0.0888, 0.9909, 0.1248], ["C", "2i", 0.1329, 0.0914, 0.9293], ["C", "2i", 0.2162, 0.0175, 0.0163], ["C", "2i", 0.3861, 0.9503, 0.6002], ["C", "2i", 0.4536, 0.84, 0.4877], ["C", "2i", 0.4728, 0.8864, 0.3633], ["S", "2i", 0.0427, 0.6433, 0.7056], ["S", "2i", 0.1136, 0.2897, 0.6984], ["S", "2i", 0.3043, 0.6278, 0.9979], ["S", "2i", 0.4718, 0.3908, 0.3015]]}}, "values": {"formation_energy_eV_per_atom": -0.29, "energy_above_hull_meV_per_atom": 43, "cohesive_energy_eV_per_atom": 4.22, "band_gap_eV": 2.54, "gap_is_direct": true, "least_direct_gap_eV": 2.54, "density_g_per_cm3": 2.27, "volume_Å3_per_atom": 10.82, "magnetic_order": "none", "formation_energy_with_spin_orbit_eV_per_atom": -0.288, "band_gap_with_spin_orbit_eV": 2.53, "least_direct_gap_with_spin_orbit_eV": 2.53, "covalent_groups_of_non_metals_per_formula_unit": {"C6H16N2": 1}, "dimensions_of_bonding": 0, "is_polar": false, "nearest_neighbours_Å": {"N–H": 1.03, "H–C": 1.09, "W–S": 2.19}, "neighbours": {"N1 and N2": "3 H at 1.03 to 1.04 Å and 1 C at 1.49 to 1.51 Å", "H1, H3, H5, H10 and H13": "1 N at 1.03 to 1.04 Å, facing 1 S at 2.27 to 2.48 Å (N–H···S 141 to 172°)", "H2, H4, H6, H7, H8, H11, H12, H14, H15 and H16": "1 C at 1.09 to 1.10 Å", "H9": "1 N at 1.03 Å, facing 1 S at 2.59 Å (N–H···S 150°)", "W": "4 S (3 at 2.19 and 1 at 2.20 Å) [WS₄ tetrahedron]", "C1, C3, C4 and C6": "2 H at 1.09 to 1.10 Å (107° apart) and 2 C at 1.52 to 1.53 Å (C–C–C 110 to 113°)", "C2 and C5": "1 H at 1.09 Å, 1 N at 1.49 to 1.51 Å and 2 C at 1.52 Å", "S1, S2, S3 and S4": "1 W at 2.19 to 2.20 Å"}, "lowest_mixture_of_other_formulas": [{"formula": "(NH4)2WS4", "space_group": "Pnma", "share_of_atoms": 0.517, "formation_energy_eV_per_atom": -0.471, "structure_is_from": "the Materials Project"}, {"formula": "CH4", "space_group": "I-43m", "share_of_atoms": 0.345, "formation_energy_eV_per_atom": -0.258, "structure_is_from": "the Materials Project"}, {"formula": "C", "share_of_atoms": 0.138}], "energy_above_that_mixture_meV_per_atom": 43}, "measured": ["Measured at an unlisted temperature: a = 7.035 Å, b = 9.678 Å, c = 10.552 Å, α = 108.67°, β = 92.67° and γ = 106.23° (Srinivasan et al., Acta Crystallographica E, 2006; COD 2211477). The relaxed volume is 2.9% smaller. In the measured cell, the relaxed fractional coordinates put every atom but H within 0.06 Å of its measured place, and every H within 0.23 Å. A measured place of H is often rough, above all where it was found with X-rays, which hardly see H and put it too near the atom that it is bonded to.", "Measured: volume 11.14 Å³/atom (293 K, diffraction)."], "notes_on_the_results": {"notes": ["DFT reaches this structure both by itself and after a learned potential has taken the relaxation's first steps. No distortion of lower symmetry was looked for, except any that an order of spins or orbitals brings, so the crystal may be unstable against one.", "The strongest bonds, judged by their lengths, form separate C₆H₁₆N₂ and WS₄ groups, and the shortest contact between those is H–H at 2.12 Å. That joins two of one kind of part, and not parts of different kinds. Between atoms other than H it is N–S at 3.23 Å.", "The formation energy is relative to N₂ molecules, H₂ molecules, bcc W, graphite and orthorhombic S₈.", "The relaxed crystal is itself among the listed phases, and the Materials Project or the COD lists a sample in its space group.", "No moments survive from a start with parallel spins.", "The band gap is direct, at the zone-boundary point k = (0, 0.5, 0). Here k is in the reciprocal axes of the conventional cell."]}, "run_times": {"relaxation_and_ground_state": ["The learned potential PET-MAD, first guess at the structure, which DFT may not use (58 atoms): 32 s on 4 vCPUs (AMD EPYC).", "r²SCAN+rVV10 single point, 3 runs (58 atoms): from 12 s (16 k-points, spin-polarised) to 18 s (24 k-points, spin-polarised) on 16 vCPUs (AMD EPYC), summing to 43 s.", "r²SCAN+rVV10 relaxation, 4 runs (58 atoms): from 14 s (12 k-points, 5 steps) to 33 s (24 k-points, 9 steps) on 16 vCPUs (AMD EPYC), summing to 88 s.", "r²SCAN+rVV10 single point with band energies, 2 runs (58 atoms, 24 k-points): 12 s (bands at 7 k-points) and 26 s (bands at 80 k-points) on 16 vCPUs (AMD EPYC).", "r²SCAN+rVV10+SOC single point with band energies (58 atoms, 12 k-points, bands at 10 k-points): 21 s on 16 vCPUs (AMD EPYC).", "Together these used 53 vCPU-minutes."]}}